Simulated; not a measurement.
{"series": "Ru(EtCp)2* → Ru(EtCp)* + (EtCp)* (EtCp is ethylcyclopentadienyl, C7H9) on RuAl(100)", "what_changes": "the layer that covers the face", "about": "These values are gathered from the members' own records, and the series may have further members that aren't given here. A pair of members is compared in the methods that have both. The methods disagree on it if two put it in opposite orders, each by more than any stated margin, and it's otherwise too close to tell if one is within that margin. Signs are counted likewise. A percentage is null where the mean size is within the margin. Agreement between methods doesn't show that they're right.", "quantities": [{"quantity": "the top above the free molecule, in eV", "methods_and_checks": ["Plane-wave PAW DFT. rev-vdW-DF2 made the structures and vibrations, from starts that learned potentials proposed, and r²SCAN+rVV10, optB88-vdW and RPBE are single points on those structures. optB88-vdW is close kin to rev-vdW-DF2, so their agreement shows little. RPBE has no dispersion, so it binds large fragments too weakly, to the slab and to each other. A star marks what is adsorbed. Energies are electronic, with no zero-point energy unless they say so. PET-MAD ran with D3 dispersion. A covered cell keeps its whole layer, and no barrier to getting through that is counted. Against 15 barriers of small molecules on Ru, Rh, Ir and NiAl, derived from measurements (three are those of functionals that match molecular beams, one of them RPBE), the mean absolute error was 0.41 eV (46% of the mean size) in rev-vdW-DF2, 0.50 (55%) in r²SCAN+rVV10, 0.35 (39%) in optB88-vdW and 0.16 (18%) in RPBE. On average rev-vdW-DF2 put the 7 from the gas 0.56 eV (77%) too low, the 5 splittings on the surface 0.29 eV (31%) too low and the 3 recombinations 0.28 eV (22%) too high. In rev-vdW-DF2, 29 differences between them of over 0.2 eV (0.87 on average) were 58% off, and 86% had the right sign. So rev-vdW-DF2 missed our pass mark (0.2 eV and 25%, with differences under 50% off and 85% right in sign). RPBE met it. Trends between faces are barely tested. No measured case had a halogen, a precursor or a large ligand, or was on Mo or a silicide. That check is of clean faces. Among spectators only two values were checked, water's binding among O on Ru and CO's barrier to burning among O on Rh (with 0.44 of a layer, against the measured 0.5), and the mean absolute error was 0.18 eV (20% of the mean size) in rev-vdW-DF2, 0.33 (37%) in r²SCAN+rVV10, 0.18 (21%) in optB88-vdW and 0.27 (30%) in RPBE. These are too few for a pass."], "members": [{"member": "(EtCp)*, 2 in the cell, or 1.2 a nm² (EtCp is ethylcyclopentadienyl, C7H9)", "note": "The saddle's mode hardly changes the reacting Ru–C distance, so it's mainly another motion, such as a turn, a slide or an approach to the slab. Its own record lists doubts. ", "rev-vdW-DF2": 1.7, "r²SCAN+rVV10": 2.36, "optB88-vdW": 1.33, "RPBE": 3.73}, {"member": "CH3*, 4 in the cell, or 2.5 a nm²", "note": "Its own record lists doubts.", "r²SCAN+rVV10": 1.39, "optB88-vdW": 1.02, "RPBE": 2.92}, {"member": "C2H5*, 7 in the cell, or 4.3 a nm²", "note": "Its own record lists doubts.", "rev-vdW-DF2": 2.06, "r²SCAN+rVV10": 1.9, "optB88-vdW": 1.74, "RPBE": 4.51}, {"member": "CH3*, 10 in the cell, or 6.2 a nm²", "note": "On the lowest proposed path DFT couldn't converge this step's saddle, so the barrier is only an estimate, which may be too high or too low.", "rev-vdW-DF2": 1.95, "r²SCAN+rVV10": 1.71, "optB88-vdW": 1.65, "RPBE": 4.3}, {"member": "H*, 22 in the cell, or 13.6 a nm²", "note": "The reactants are still whole on both sides of this saddle, so it only changes how they're bound. Its own record lists doubts.", "rev-vdW-DF2": -0.23, "r²SCAN+rVV10": -0.19, "optB88-vdW": -0.43, "RPBE": 1.58}, {"member": "Ru*, 36 in the cell, or 22.3 a nm²", "note": "Its own record lists doubts.", "rev-vdW-DF2": -5.07, "r²SCAN+rVV10": -4.98, "optB88-vdW": -4.92, "RPBE": -1.7}]}]}